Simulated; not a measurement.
{"formula": "GdNi2", "space_group": "Fd-3m", "property": "magnetic ground state among collinear orders", "method": {"name": "r²SCAN", "program": "dft", "known_error": "On compounds whose moments are Gd's in our tests, it told rightly whether a magnet has a net moment or is an antiferromagnet in 74 of 88, and gave a net moment to 14 of the 68 antiferromagnets. Its competing phases and elements may have used one too. Put on one zero, their energies agreed within 0.13 meV per atom in nine of ten, but about one magnetic run in fifty ended in another state."}, "notes": ["The moments are spins alone, and a site's is that within a sphere whose radius is about 0.4 of its atom's shortest bond.", "The polarisation is averaged over about 0.1 eV.", "In our tests r²SCAN made most magnetic metals' net moments too large, a few by over half. A weak moment can be several times too large, and even a large one may not be real."], "caution": "Some of these results are doubtful; see the notes after them.", "values": {"magnetic_order": "ferromagnetic", "kind_of_order_is_decided_in_this_method": true, "net_moment_μB_per_formula_unit": 7.06, "magnetisation_T": 1.8, "site_moments_μB": {"Gd": 7.13, "Ni": -0.19}, "spin_polarisation_at_fermi_level_percent": 19, "list_of_orders": [{"order": "parallel spins", "energy_meV_per_magnetic_atom": 0}, {"order": "spins opposed in 3/4 of the Gd–Gd pairs at 3.09 Å and 1/4 at 5.93 Å", "energy_meV_per_magnetic_atom": 12.7}, {"order": "spins opposed in 1/4 of the Gd–Gd pairs at 3.09 Å and 7/12 at 5.93 Å", "energy_meV_per_magnetic_atom": 15.7}, {"order": "spins opposed in 1/4 of the Gd–Gd pairs at 3.09 Å and 3/4 at 5.93 Å", "energy_meV_per_magnetic_atom": 18.2}, {"order": "spins opposed in all of the Gd–Gd pairs at 3.09 Å and all at 5.93 Å", "energy_meV_per_magnetic_atom": 27}]}, "measured": ["The measured magnetic order is ferrimagnetic, with only a small moment on Ni, at low temperature (quoted by Chuang et al., arXiv:1911.05306, 2019).", "The measured ordered moment of its Ni atoms is 0.2 μB, antiparallel to Gd, in 1.4 T, at 25 K, by x-ray magnetic circular dichroism (quoted by Lunde et al., arXiv:2511.11260, 2025).", "A real order can be non-collinear, or repeat over a longer distance than any of the few arrangements that are calculated.", "An ordered moment that is measured by neutrons includes the orbital part, and in an antiferromagnet is lowered by zero-point fluctuations of the spins, while a calculated one is the spin within a sphere.", "Measured: saturation magnetisation 1.696 T (MgCu2 type, 0 K).", "Measured: saturation moment per atom 2.37 μB (C15 Laves (MgCu2 type)).", "Measured: saturation moment per atom 2.37 μB (cubic, low temperature, magnetization)."], "structure": {"origin_choice": 2, "cell": {"a": 7.146}, "sites": [["Gd", "8a", 0.125, 0.125, 0.125], ["Ni", "16d", 0.5, 0.5, 0.5]], "relaxed_in": "r²SCAN", "starting_structure": "a calculated one from the Materials Project"}, "ground_state": {"method": "r²SCAN", "program": "dft", "energy_above_hull_meV_per_atom": 0}, "notes_on_the_results": {"notes": ["By their coarse meshes of k-points, the list's energies can be several meV off.", "This is the lowest state found from six collinear starts. The list's distances and energies, per Gd, are from rougher runs with fewer k-points, on the structure relaxed from parallel spins. With the full k-points, and relaxed only where that promised a gain, the best other state lies 7.8 meV per Gd higher. The list leaves out further states, from +19.2 up."]}}